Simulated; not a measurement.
{"formula": "Ti4N3", "space_group": "R-3m", "property": "orbital make-up of the electronic states", "method": {"name": "r²SCAN, with Löwdin's projections of the states", "program": "our DFT code", "known_error": "In our tests on 61 crystals, our DFT code and VASP agreed within 0.05 eV on a centre and 1 point on a share nine times in ten, but another choice of orbitals often changes a share by 10 to 60% of itself, and typically moves a centre by 0.1 eV, or by 0.3 for an early metal's d and 0.7 for a metal's p."}, "notes": ["Our DFT code projects the states on free atoms' orbitals, made orthogonal by Löwdin's method, and our own script averages over energy, so counts and shares are approximate.", "A shell's centre is the mean energy of the middle 80% of its filled states, over all its element's atoms, and its marks are the means around their 10% and 90% points. Its count includes its share of the bonds, so a formally empty shell has one too.", "What a shell has below the lowest energy that is counted, as in the 2s bands of N, O and F, is left out, so its count can be short.", "Energies are from the Fermi level, and states are counted down to −12 eV. A shell may have gaps between its marks, so its centre is a mean and needn't be a level. Weight in a distant band can pull a mark far out, and the centre too.", "Densities of states are of both spins, and are converged to about 5%, except beside narrow peaks and in dips. Those at the Fermi level are averaged over about 0.1 eV, so beside a steep edge they take in its tail.", "The rest of the states lies in shells that aren't named, such as most elements' outer s, or in no orbital, as between the atoms. Most metals' empty p shells aren't projected on, so their neighbours' counts and shares take in part of that weight."], "caution": "The crystal's structure or ground state is in some doubt; see the notes after the results.", "values": {"filled_shells": {"Ti 3d": {"electrons_per_atom": 2.6, "centre_eV": -2.94, "lower_mark_eV": -6.3, "upper_mark_eV": -0.3}, "N 2p": {"electrons_per_atom": 4.2, "centre_eV": -5.45, "lower_mark_eV": -6.9, "upper_mark_eV": -3.9}}, "states_at_the_fermi_level_per_eV_per_atom": 0.5, "mean_states_per_eV_per_atom_in_ranges_from_the_fermi_level": {"−1.5 to 0 eV": 0.51, "−0.3 to 0 eV": 0.58, "0 to 0.3 eV": 0.37, "0 to 1.5 eV": 0.55}, "shares_at_the_fermi_level_percent": {"Ti 3d": 85, "N 2p": 8, "the rest": 7}, "states_at_the_fermi_level_per_eV_per_atom_of_its_element": {"Ti 3d": 0.74, "N 2p": 0.098}}, "structure": {"cell": {"a": 2.992, "c": 28.904}, "sites": [["Ti", "6c", 0, 0, 0.1251], ["Ti", "6c", 0, 0, 0.2903], ["N", "3a", 0, 0, 0], ["N", "6c", 0, 0, 0.4183]], "relaxed_in": "r²SCAN", "starting_structure": "a calculated one, made by putting other elements into a structure from the Materials Project or the Crystallography Open Database and relaxing it with the learned potential PET-OMat"}, "ground_state": {"method": "r²SCAN", "program": "our DFT code", "energy_above_hull_meV_per_atom": 21, "magnetic_order": "none"}, "notes_on_the_results": {"notes": ["Within 1.5 eV of the Fermi level the density of states, per eV and atom and averaged over about 0.1 eV, is highest (0.91) at the upper end of that range. Within 1.5 eV of the Fermi level it is lowest (0.25) at the lower end of that range.", "The remaining notes are on the crystal's structure and ground state.", "Another structure of this formula, one from Alexandria in space group Cmmm, lies 7 meV per atom below the crystal."]}, "run_times": {"this_property": ["Our DFT code, r²SCAN single point with density of states (7 atoms, 14×14×14 k-mesh, 25×25×25 k-mesh for the density of states): 23 s on 16 vCPUs (AMD EPYC)."]}}